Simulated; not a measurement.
{"formula": "SrPdGe2", "space_group": "R-3m", "property": "orbital make-up of the electronic states", "method": {"name": "r²SCAN, with Löwdin's projections of the states", "program": "our DFT code", "known_error": "In our tests on 61 crystals, our DFT code and VASP agreed within 0.05 eV on a centre and 1 point on a share nine times in ten, but another choice of orbitals often changes a share by 10 to 60% of itself, and typically moves a centre by 0.1 eV, or by 0.3 for an early metal's d and 0.7 for a metal's p."}, "notes": ["Our DFT code projects the states on free atoms' orbitals, made orthogonal by Löwdin's method, and our own script averages over energy, so counts and shares are approximate.", "A shell's centre is the mean energy of the middle 80% of its filled states, over all its element's atoms, and its marks are the means around their 10% and 90% points. Its count includes its share of the bonds, so a formally empty shell has one too.", "Energies are from the Fermi level, and states are counted down to −12 eV, or −17 for Ge 4s and Ge 4p. A shell may have gaps between its marks, so its centre is a mean and needn't be a level. Weight in a distant band can pull a mark far out, and the centre too.", "Densities of states are of both spins, and are converged to about 5%, except beside narrow peaks and in dips. Those at the Fermi level are averaged over about 0.1 eV, so beside a steep edge they take in its tail.", "The rest of the states lies in shells that aren't named, such as most elements' outer s, or in no orbital, as between the atoms. Most metals' empty p shells aren't projected on, so their neighbours' counts and shares take in part of that weight.", "The empty d shell of Sr is projected on for the shares, and not for the counts.", "The d shell of Sr is wide enough to take in part of the neighbours' states, so its weight at the Fermi level can be too high."], "caution": "The crystal's structure or ground state is in some doubt; see the notes after the results.", "structure": {"cell": {"a": 4.26, "c": 16.8}, "sites": [["Sr", "3a", 0, 0, 0], ["Pd", "3b", 0, 0, 0.5], ["Ge", "6c", 0, 0, 0.212]], "relaxed_in": "r²SCAN", "starting_structure": "a calculated one from the Alexandria database"}, "values": {"filled_shells": {"Pd 4d": {"electrons_per_atom": 9.3, "centre_eV": -3.63, "lower_mark_eV": -5.5, "upper_mark_eV": -2.0}, "Ge 4s": {"electrons_per_atom": 1.6, "centre_eV": -8.45, "lower_mark_eV": -10.8, "upper_mark_eV": -2.9}, "Ge 4p": {"electrons_per_atom": 3.0, "centre_eV": -2.87, "lower_mark_eV": -6.5, "upper_mark_eV": -0.7}}, "states_at_the_fermi_level_per_eV_per_atom": 0.27, "mean_states_per_eV_per_atom_in_ranges_from_the_fermi_level": {"−1.5 to 0 eV": 0.51, "−0.3 to 0 eV": 0.29, "0 to 0.3 eV": 0.27, "0 to 1.5 eV": 0.3}, "shares_at_the_fermi_level_percent": {"Ge 4p": 49, "Sr 4d": 31, "Pd 4d": 10, "Ge 4s": 4, "the rest": 6}, "states_at_the_fermi_level_per_eV_per_atom_of_its_element": {"Sr 4d": 0.33, "Pd 4d": 0.11, "Ge 4s": 0.02, "Ge 4p": 0.27}}, "ground_state": {"method": "r²SCAN", "program": "our DFT code", "energy_above_hull_meV_per_atom": 33, "magnetic_order": "none"}, "notes_on_the_results": {"notes": ["Within 1.5 eV of the Fermi level the density of states, per eV and atom and averaged over about 0.1 eV, is highest (0.92) at −1.15 eV. It stays above half of that from −2.03 to −0.83 eV, which reaches beyond those 1.5 eV. Within 1.5 eV of the Fermi level it is lowest (0.24) at +1.45 eV.", "The remaining notes are on the crystal's structure and ground state.", "Another structure of this formula, one built by analogy with a form of SrNiGe₂, in space group Cmcm, lies 14 meV per atom below the crystal."]}, "run_times": {"this_property": ["Our DFT code, r²SCAN single point with density of states, 2 runs (4 atoms, 10×10×10 k-mesh, 18×18×18 k-mesh for the density of states): 8 to 16 s each on 16 vCPUs.", "Of these, the runs added for the analysis of the shells (methods run: r²SCAN) used 2.1 vCPU-minutes.", "Of these, the runs added for the analysis of the Fermi level (methods run: r²SCAN) used 4.3 vCPU-minutes.", "A calculation may also rest on runs that weren't added for it."]}}